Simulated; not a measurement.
{"formula": "KNiScCl6", "space_group": "P312", "property": "magnetic ground state among collinear orders", "method": {"name": "r²SCAN+U+rVV10 (U = 2.4 eV on Ni)", "program": "dft", "known_error": "On oxides and halides with a U in our tests, it told rightly whether a magnet has a net moment or is an antiferromagnet in 158 of 184, missed measured ordered moments by 0.3 μB on average, and gave an order to 10 of 11 that really have none. Its competing phases and elements may have used any of our builds. Put on one zero, their energies agreed within 0.13 meV per atom in nine of ten, but about one magnetic run in fifty ended in another state."}, "notes": ["The moments are spins alone, and a site's is that within a sphere whose radius is about 0.4 of its atom's shortest bond.", "In our tests on five chlorides and bromides, the gap in r²SCAN with a U was up to 1.5 eV too narrow."], "caution": "Some of these results are doubtful; see the notes after them.", "structure": {"cell": {"a": 6.343, "c": 6.8}, "sites": [["K", "1a", 0, 0, 0], ["Ni", "1d", "1/3", "2/3", 0.5], ["Sc", "1f", "2/3", "1/3", 0.5], ["Cl", "6l", 0.0085, 0.3721, 0.7058]], "relaxed_in": "r²SCAN+U+rVV10 (U = 2.4 eV on Ni)", "starting_structure": "a calculated one from the Alexandria database"}, "values": {"magnetic_order": "ferromagnetic", "kind_of_order_is_decided_in_this_method": false, "net_moment_μB_per_formula_unit": 2.0, "magnetisation_T": 0.098, "site_moments_μB": {"Ni": 1.69, "Cl": 0.04}, "list_of_orders": [{"order": "spins opposed in none of the Ni–Ni pairs at 6.34 Å and all at 6.80 Å", "energy_meV_per_magnetic_atom": -0.1}, {"order": "parallel spins", "energy_meV_per_magnetic_atom": 0}, {"order": "spins opposed in 2/3 of the Ni–Ni pairs at 6.34 Å and none at 6.80 Å", "energy_meV_per_magnetic_atom": 0.0}, {"order": "spins opposed in 2/3 of the Ni–Ni pairs at 6.34 Å and all at 6.80 Å", "energy_meV_per_magnetic_atom": 0.1}]}, "ground_state": {"method": "r²SCAN+U+rVV10", "program": "dft", "energy_above_hull_meV_per_atom": 18}, "notes_on_the_results": {"notes": ["By their coarse meshes of k-points, the list's energies can be several meV off.", "The lowest orders that were compared lie within 1 meV per magnetic atom of each other, so in this method the crystal would order only below about 10 K, if at all, unless other pairs of spins couple more strongly.", "The magnetic order is undecided, since the lowest states are too close to rank with confidence. One of them has opposed spins and no net moment, and the values are for another.", "No state is clearly lower than this one, of those found from five collinear starts. The list's distances and energies, per Ni, are from rougher runs with fewer k-points, on the structure relaxed from parallel spins. With the full k-points, and relaxed only where that promised a gain, the best other state lies 0.1 meV per Ni lower. That is so slight that parallel spins are shown by convention. In the rougher runs, an opposed order at 0.0 meV per Ni has a gap in r²SCAN+U+rVV10 that is 0.07 eV wider than parallel spins'. The list leaves out the state without moments, which lies at +2404."]}}